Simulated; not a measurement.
{"title": "HCl breaking the last Si–Si back bond of (*Si)SiCl₃, on Si(111), with one H on each top Si atom", "sort": "cleavage of the last back bond", "process": "chemical etching, by neutral molecules or atoms in a vacuum, with no ions, light or solvent", "equation": "(*Si)SiCl₃ + HCl(g) → *SiH + SiCl₄(g)", "notation": "A star marks an atom that is bound to the rest of the solid, a dot a dangling bond, and (g) one molecule or atom in the gas.", "surface": "Si(111), with one H on each top Si atom. In place of one H, a further Si atom with Cl, Cl and Cl was bound to the surface.", "molecules": ["HCl, hydrogen chloride"], "series": [{"series": "A molecule breaks one of a surface atom's bonds (the proton's relay: none; the surface: Si(111), with one H on each top Si atom; the site: 1; the bond: to *Si (a back bond); the atom's end groups: Cl₃; the atom's bonds to the solid: 1; the added atom: Si)", "what_changes": "the etchant", "here": "HCl"}, {"series": "A molecule breaks one of a surface atom's bonds (the etchant: HCl; the proton's relay: none; the surface: Si(111), with one H on each top Si atom; the site: 1; the bond: to *Si (a back bond); the atom's bonds to the solid: 1; the added atom: Si)", "what_changes": "the atom's end groups", "here": "Cl₃"}, {"series": "A molecule breaks one of a surface atom's bonds (the etchant: HX; the proton's relay: none; the surface: Si(111), with one H on each top Si atom; the site: 1; the bond: to *Si (a back bond); the atom's end groups: X₃; the atom's bonds to the solid: 1; the added atom: Si)", "what_changes": "the halogen X", "here": "Cl"}], "method": {"slab": "The slab was cut from the bulk crystal, with 3 bilayers and an H-capped back. The lowest bilayer and its H are held. For this record DFT relaxed all but the 27 held atoms of the slab's 75 (Si₅₅H₁₇Cl₃), in a periodic cell of 11.53 by 11.53 Å at 120° (1.15 nm²) that is 27.5 Å high.", "dft": "Plane-wave PAW DFT, with a cutoff of 510 eV (around which the plane waves fade out), a 2×2 mesh of k-points shifted from Γ by 0.5 and 0.5 of a step, Gaussian smearing of 0.01 eV and a dipole correction. Each gas is one molecule in a box, at the same cutoff. Structures were converged on r²SCAN+rVV10's own forces, to 0.03 eV/Å unless a doubt says otherwise, by our optimiser, in which a learned potential only chooses the next point. Each energy is then a single point with a search for lower electronic states, magnetic ones included. The values in HSE06-D3(BJ), rev-vdW-DF2, RPBE and ωB97M-V are such single points on r²SCAN+rVV10's structures, and not those methods' own minima or saddles. RPBE has no dispersion term, so can put a state that dispersion binds, as it does a large adsorbed molecule, far too high.", "search": "Paths were searched with the potential PET-MAD (PET-MAD-S 1.6, learned from r²SCAN without spin), with D3(BJ) added. From 1 choice of reacting atoms it relaxed 97 poses with the bonds half made, tried to climb from 3 of them to saddles, and drove the bonds from 26 other starts, and found 5 paths, repeats included. 3 of the lowest paths were then tried in DFT. The record gives one that runs downhill from the gas if there is one, and otherwise the lowest, preferring those without side reactions. Each saddle has a negative curvature in DFT, and was followed down on both sides. A lower path, or another reaction altogether, may exist. Any barrier between the gas and the path's start wasn't searched for in DFT. Beside those counts, a second search from 25 new starts, with another learned potential, offered DFT two further paths. The path that is given came from it. The lowest product was also sought by a second search, from new starts.", "clusters": "A value “on a cluster” is the slab's in ωB97M-V, plus the named method's less ωB97M-V's on H10Cl4Si5, which is cut from each structure around the reacting atoms, with H on its 9 cut bonds. A gas is its own cluster. Those runs are the DFT code's, all-electron and scalar-relativistic, with the functionals in x2c-TZVPPall with added diffuse functions, and with no counterpoise correction. CCSD(T) is on restricted Hartree–Fock orbitals, with a frozen core and frozen natural orbitals, in x2c-TZVPPall, and MP2 adds the step to x2c-QZVPPall with diffuse functions, without extrapolating. Whatever the cluster leaves out, such as most of a molecule's binding by dispersion, stays the hybrid's. As a test of the cut, the change from r²SCAN+rVV10 to ωB97M-V in the barrier differs by 0.01 eV between cluster and slab, or 1% of that value.", "zero_point_terms": "They are harmonic, from the vibrations of 10 atoms at and around the reacting bonds, with all the others held.", "warnings": "The optimiser's points go through the program's interface for dynamics, which can warn of a trajectory's energy whenever the search jumps to an unrelated structure. A real change of electronic state at a given structure shows against its single point, and is then listed as a doubt."}, "known_errors": ["Where 17 saddles from the same search were set against experiments, mostly for small molecules on silicon and metals, r²SCAN+rVV10's energy from the gas was off by 0.38 eV on average (70% of their mean size), and too low in 16. Against seven measured activation energies of eliminations from silanes, halodisilanes and germanes in the gas, r²SCAN+rVV10 with zero-point terms was off by 0.18 eV on average (8%), and missed our mark on the changes between like reactions (0.28 eV off, or about 100% of their mean size). On those molecules ωB97M-V (7%) and CCSD(T) (5%) met our marks. The highest step of one atom's removal didn't predict the measured activation energies of eight whole etches of Si and SiO₂, and missed our mark. Three of those, all by halogens or their atoms, had a stage for which no path to a stable product was found, and the other five were off by 0.8 eV on average (about 80%).", "In a random 44 steps with a whole barrier, a harder search from another seed moved that by a mean 0.04 eV (3%), and lowered no highest saddle by over 0.05 eV, but in two it found only a barrier 0.3 or 0.5 eV (5 or 48%) higher. Of eight with a partial or stray path, it lowered one by 1.05 eV (75% of those barriers' mean). Of 11 with no barrier, it gave a saddle in one. ", "Energies are electronic ones, extrapolated to no smearing, with no zero-point, thermal or entropy terms and no spin–orbit coupling. They hold for this slab and coverage, and the slab's size wasn't varied for this case."], "reacting_bonds": {"mechanism_searched": "The reacting Si atom gains Cl, and the Si atom from which it parts gains H.", "site_and_mechanism": "directly", "bonds_to_form": ["Si72–Cl76", "Si46–H77"], "bonds_to_break": ["Cl76–H77", "Si72–Si46"]}, "outcome": "One saddle was found on the path.", "values": [{"quantity": "barrier", "definition": "The energy of the saddle less that of the path's start.", "eV": {"r²SCAN+rVV10": 2.11, "CCSD(T) on a cluster": 2.47, "HSE06-D3(BJ)": 2.25, "rev-vdW-DF2": 2.03, "RPBE": 2.25, "ωB97M-V": 2.41}, "agreement": "The slab's 4 methods with dispersion span 0.38 eV, or 18% of r²SCAN+rVV10's value.", "zero_point_term_to_add_eV": {"r²SCAN+rVV10": -0.07}}, {"quantity": "saddle's energy from the gas", "definition": "The energy of the saddle less that of the reactants apart. It's negative where the saddle lies below the gas's level.", "eV": {"r²SCAN+rVV10": 1.92, "CCSD(T) on a cluster": 2.27, "HSE06-D3(BJ)": 2.02, "rev-vdW-DF2": 1.83, "RPBE": 2.31, "ωB97M-V": 2.21}, "agreement": "The slab's 4 methods with dispersion agree on the sign, and span 0.38 eV, or 20% of r²SCAN+rVV10's value. RPBE, without dispersion, has the same sign as r²SCAN+rVV10.", "zero_point_term_to_add_eV": {"r²SCAN+rVV10": -0.04}}, {"quantity": "reverse barrier", "definition": "The energy of the saddle less that of the path's end.", "eV": {"r²SCAN+rVV10": 2.62, "CCSD(T) on a cluster": 2.88, "HSE06-D3(BJ)": 2.5, "rev-vdW-DF2": 2.42, "RPBE": 3.19, "ωB97M-V": 2.87}, "agreement": "The slab's 4 methods with dispersion span 0.45 eV, or 17% of r²SCAN+rVV10's value.", "zero_point_term_to_add_eV": {"r²SCAN+rVV10": -0.09}}, {"quantity": "largest rise", "definition": "Each method's own largest rise from one state to a later one, between the reactants and the products, among the states that it calculated. In r²SCAN+rVV10 it's from the path's start to the saddle.", "eV": {"r²SCAN+rVV10": 2.11, "CCSD(T) on a cluster": 2.47, "HSE06-D3(BJ)": 2.25, "rev-vdW-DF2": 2.03, "RPBE": 2.31, "ωB97M-V": 2.41}, "agreement": "The slab's 4 methods with dispersion span 0.38 eV, or 18% of r²SCAN+rVV10's value.", "zero_point_term_to_add_eV": {"r²SCAN+rVV10": -0.07}}, {"quantity": "adsorption energy", "definition": "The energy of the path's start less that of the reactants apart. It's negative where the gas binds, before it reacts. Only places near the reacting sites were searched.", "eV": {"r²SCAN+rVV10": -0.2, "CCSD(T) on a cluster": -0.2, "HSE06-D3(BJ)": -0.23, "rev-vdW-DF2": -0.19, "RPBE": 0.06, "ωB97M-V": -0.21}, "agreement": "The slab's 4 methods with dispersion agree on the sign, and span 0.04 eV, or 20% of r²SCAN+rVV10's value. RPBE, without dispersion, has the opposite sign to r²SCAN+rVV10.", "zero_point_term_to_add_eV": {"r²SCAN+rVV10": 0.03}}, {"quantity": "reaction energy", "definition": "The energy of the products apart less that of the reactants apart. It's negative where the step releases energy. The surface after was relaxed from this path's end, and may not be in its lowest form.", "eV": {"r²SCAN+rVV10": -0.52, "CCSD(T) on a cluster": -0.39, "HSE06-D3(BJ)": -0.19, "rev-vdW-DF2": -0.39, "RPBE": -0.96, "ωB97M-V": -0.44}, "agreement": "The slab's 4 methods with dispersion agree on the sign, and span 0.33 eV, or 63% of r²SCAN+rVV10's value. RPBE, without dispersion, has the same sign as r²SCAN+rVV10.", "zero_point_term_to_add_eV": {"r²SCAN+rVV10": 0.05}}, {"quantity": "reaction energy before anything leaves", "definition": "The energy of the path's end less that of the reactants apart.", "eV": {"r²SCAN+rVV10": -0.7, "CCSD(T) on a cluster": -0.61, "HSE06-D3(BJ)": -0.48, "rev-vdW-DF2": -0.58, "RPBE": -0.88, "ωB97M-V": -0.66}, "agreement": "The slab's 4 methods with dispersion agree on the sign, and span 0.22 eV, or 31% of r²SCAN+rVV10's value. RPBE, without dispersion, has the same sign as r²SCAN+rVV10.", "zero_point_term_to_add_eV": {"r²SCAN+rVV10": 0.06}}, {"quantity": "desorption energy of what leaves", "definition": "The energy of the products apart less that of the path's end. It includes the surface's relaxation afterwards, and no barrier to it was searched for.", "eV": {"r²SCAN+rVV10": 0.18, "CCSD(T) on a cluster": 0.23, "HSE06-D3(BJ)": 0.29, "rev-vdW-DF2": 0.2, "RPBE": -0.08, "ωB97M-V": 0.23}, "agreement": "The slab's 4 methods with dispersion agree on the sign, and span 0.11 eV, or 61% of r²SCAN+rVV10's value. RPBE, without dispersion, has the opposite sign to r²SCAN+rVV10.", "zero_point_term_to_add_eV": {"r²SCAN+rVV10": -0.01}}], "rate_constants": {"about": "log₁₀ of rates in s⁻¹ over one saddle at one site, by harmonic transition-state theory. Each takes its method's energies, and r²SCAN+rVV10's quantum vibrations of the atoms that the zero-point terms cover, with those under 50 cm⁻¹ raised to that. The spread is that of the methods with dispersion. It isn't the whole error, since tunnelling, other paths, anharmonic motion and the other atoms' entropy are left out. None is given where a barrier is too low for the theory, or from a molecule that the method binds by under 3kT. They haven't been checked against measurements, and aren't rates of growth or etching.", "tables": [{"of": "From the gas over the saddle. It's for a free site and an ideal gas at 1 Torr, and holds while adsorbed molecules mostly desorb again. None is given where they would mostly fill the site.", "rates": [{"celsius": 25, "log10_per_second": {"r²SCAN+rVV10": -29.3, "CCSD(T) on a cluster": -35.2, "HSE06-D3(BJ)": -31.0, "rev-vdW-DF2": -27.9, "RPBE": -35.9, "ωB97M-V": -34.2}, "spread_in_decades": 7.3}, {"celsius": 250, "log10_per_second": {"r²SCAN+rVV10": -15.6, "CCSD(T) on a cluster": -19.0, "HSE06-D3(BJ)": -16.6, "rev-vdW-DF2": -14.8, "RPBE": -19.4, "ωB97M-V": -18.4}, "spread_in_decades": 4.2}, {"celsius": 600, "log10_per_second": {"r²SCAN+rVV10": -8.2, "CCSD(T) on a cluster": -10.2, "HSE06-D3(BJ)": -8.8, "rev-vdW-DF2": -7.7, "RPBE": -10.4, "ωB97M-V": -9.9}, "spread_in_decades": 2.5}]}, {"of": "From the path's start over the saddle. The molecule can desorb instead, so this doesn't rank gases by how readily they react.", "rates": [{"celsius": 25, "log10_per_second": {"r²SCAN+rVV10": -23.2, "CCSD(T) on a cluster": -29.2, "HSE06-D3(BJ)": -25.5, "rev-vdW-DF2": -21.7, "RPBE": null, "ωB97M-V": -28.3}, "spread_in_decades": 7.5}, {"celsius": 250, "log10_per_second": {"r²SCAN+rVV10": -8.4, "CCSD(T) on a cluster": -11.9, "HSE06-D3(BJ)": -9.7, "rev-vdW-DF2": -7.6, "RPBE": null, "ωB97M-V": -11.3}, "spread_in_decades": 4.3}]}, {"of": "Backwards from the path's end over the saddle. The molecule can desorb instead, so this doesn't rank gases by how readily they react.", "rates": [{"celsius": 25, "log10_per_second": {"r²SCAN+rVV10": -30.2, "CCSD(T) on a cluster": -34.8, "HSE06-D3(BJ)": -28.2, "rev-vdW-DF2": -26.8, "RPBE": null, "ωB97M-V": -34.6}, "spread_in_decades": 8.0}, {"celsius": 250, "log10_per_second": {"r²SCAN+rVV10": -11.8, "CCSD(T) on a cluster": -14.3, "HSE06-D3(BJ)": -10.6, "rev-vdW-DF2": -9.8, "RPBE": null, "ωB97M-V": -14.2}, "spread_in_decades": 4.5}, {"celsius": 600, "log10_per_second": {"r²SCAN+rVV10": null, "CCSD(T) on a cluster": null, "HSE06-D3(BJ)": -1.2, "rev-vdW-DF2": null, "RPBE": null, "ωB97M-V": null}}]}]}, "notes": ["A separate search over sites and conformers found no product of this equation alone that lies more than 0.05 eV below this path's."], "states": {"about": "All of these are r²SCAN+rVV10's, unless a key names another method. An atom's number is its place in the cell, and a bonded neighbour is any atom within about 1.3 times the sum of the covalent radii, which at a saddle can be a mere contact. Energies count from the surface before the step, with any arriving gas far away. An imaginary wavenumber is from DFT's curvature along a direction that the optimiser's model gave, so its size is a lower limit. Stiff vibrations are the harmonic ones above 1300 cm⁻¹, of the atoms around the reacting bonds alone. Bader's charges are left out where their basins were doubtful, and on a slab with covalent bonds between like atoms, where their signs can mislead. Löwdin's are on another scale, and are too positive by the electrons that their orbitals miss, as their mean shows. A slab's gap and edges are those of the whole thin slab at its k-points, surface states and underside included, so they aren't the material's own. Those points omit Γ, so they can overstate even the slab's gap, and serve only to compare states. Where a molecule has no bound empty level, its LUMO is a state of its box. The dipole is the whole cell's, and is positive where its positive end is on top.", "in_order": [{"state": "the surface before the step", "is": "a minimum", "lengths_Å": {"Si72–Si46": 2.34}, "bonded_neighbours_Å": {"Si46": "Si72 2.34, Si43 2.35, Si45 2.35, Si37 2.35", "Si72": "Cl75 2.05, Cl73 2.05, Cl74 2.05, Si46 2.34"}, "loewdin_charges_e": {"Si46": -0.01, "Si72": 0.92, "mean of all atoms": 0.04}, "gap_eV": {"r²SCAN+rVV10": 1.42, "HSE06-D3(BJ)": 1.85}, "band_edges_from_the_vacuum_eV": {"r²SCAN+rVV10": {"highest_filled": -5.36, "lowest_empty": -3.93}, "HSE06-D3(BJ)": {"highest_filled": -5.62, "lowest_empty": -3.77}}, "dipole_e_Å": -0.2}, {"state": "the arriving gas", "is": "a molecule of HCl", "lengths_Å": {"Cl76–H77": 1.28}, "stiff_vibrations_per_cm": [2972], "bonded_neighbours_Å": {"Cl76": "H77 1.28", "H77": "Cl76 1.28"}, "loewdin_charges_e": {"Cl76": -0.19, "H77": 0.28, "mean of all atoms": 0.05}, "homo_lumo_gap_eV": {"r²SCAN+rVV10": 7.77, "HSE06-D3(BJ)": 8.29}}, {"state": "the path's start", "is": "a minimum", "energy_eV": -0.2, "lengths_Å": {"Si72–Cl76": 4.65, "Si46–H77": 4.85, "Cl76–H77": 1.29, "Si72–Si46": 2.34}, "stiff_vibrations_per_cm": [2865], "bonded_neighbours_Å": {"Si46": "Si72 2.34, Si37 2.35, Si45 2.35, Si43 2.36", "Si72": "Cl74 2.04, Cl73 2.05, Cl75 2.07, Si46 2.34", "Cl76": "H77 1.29", "H77": "Cl76 1.29"}, "loewdin_charges_e": {"Si46": -0.01, "Si72": 0.91, "Cl76": -0.2, "H77": 0.26, "mean of all atoms": 0.04}, "gap_eV": {"r²SCAN+rVV10": 1.42, "HSE06-D3(BJ)": 1.85}, "dipole_e_Å": -0.25}, {"state": "the saddle", "is": "a saddle", "energy_eV": 1.92, "lengths_Å": {"Si72–Cl76": 2.59, "Si46–H77": 1.86, "Cl76–H77": 1.72, "Si72–Si46": 2.75}, "angles_deg": {"H77–Cl76–Si72": 41, "Si46–Si72–Cl76": 82, "Cl76–H77–Si46": 161, "Si72–Si46–H77": 38}, "imaginary_wavenumber_per_cm": 840, "bonded_neighbours_Å": {"Si46": "H77 1.86, Si45 2.37, Si43 2.37, Si37 2.37, Si72 2.75", "Si72": "H77 1.71, Cl75 2.03, Cl73 2.03, Cl74 2.07, Cl76 2.59, Si46 2.75", "Cl76": "Si72 2.59", "H77": "Si72 1.71, Si46 1.86"}, "loewdin_charges_e": {"Si46": 0.11, "Si72": 1.02, "Cl76": -0.35, "H77": 0.09, "mean of all atoms": 0.04}, "gap_eV": {"r²SCAN+rVV10": 1.41, "HSE06-D3(BJ)": 1.84}, "dipole_e_Å": -0.35}, {"state": "the path's end", "is": "a minimum", "energy_eV": -0.7, "lengths_Å": {"Si72–Cl76": 2.02, "Si46–H77": 1.49, "Cl76–H77": 2.97, "Si72–Si46": 5.13}, "stiff_vibrations_per_cm": [2190], "bonded_neighbours_Å": {"Si46": "H77 1.49, Si37 2.34, Si45 2.34, Si43 2.34", "Si72": "Cl75 2.02, Cl73 2.02, Cl76 2.02, Cl74 2.02", "Cl76": "Si72 2.02", "H77": "Si46 1.49"}, "loewdin_charges_e": {"Si46": 0.15, "Si72": 1.18, "Cl76": -0.2, "H77": -0.06, "mean of all atoms": 0.04}, "gap_eV": {"r²SCAN+rVV10": 1.42, "HSE06-D3(BJ)": 1.85}, "dipole_e_Å": 0.02}, {"state": "the surface after the step", "is": "a minimum", "lengths_Å": {"Si46–H77": 1.5}, "stiff_vibrations_per_cm": [2146], "bonded_neighbours_Å": {"Si46": "H77 1.50, Si37 2.35, Si45 2.35, Si43 2.35", "H77": "Si46 1.50"}, "loewdin_charges_e": {"Si46": 0.15, "H77": -0.05, "mean of all atoms": 0.04}, "gap_eV": {"r²SCAN+rVV10": 1.42, "HSE06-D3(BJ)": 1.85}, "band_edges_from_the_vacuum_eV": {"r²SCAN+rVV10": {"highest_filled": -5.04, "lowest_empty": -3.62}, "HSE06-D3(BJ)": {"highest_filled": -5.27, "lowest_empty": -3.42}}, "dipole_e_Å": 0.0}, {"state": "the leaving gas", "is": "a molecule of SiCl₄", "lengths_Å": {"Si72–Cl76": 2.02}, "bonded_neighbours_Å": {"Si72": "Cl73 2.02, Cl76 2.02, Cl75 2.02, Cl74 2.02", "Cl76": "Si72 2.02"}, "loewdin_charges_e": {"Si72": 1.19, "Cl76": -0.2, "mean of all atoms": 0.08}, "homo_lumo_gap_eV": {"r²SCAN+rVV10": 7.08, "HSE06-D3(BJ)": 7.89}}]}, "structures": {"about": "Positions in Å of the reacting groups and the atoms that hold them, with the vacuum along +z. The minima and saddles are r²SCAN+rVV10's. The slab is periodic in its plane, so two bonded atoms may be printed a cell apart.", "the path's start": "Si37 5.78 5.56 13.80; Si43 1.91 5.56 13.79; Si45 3.84 2.20 13.80; Si46 3.84 4.44 14.53; Si72 3.83 4.45 16.88; Cl73 3.82 6.35 17.65; Cl74 2.22 3.46 17.66; Cl75 5.51 3.53 17.66; Cl76 7.74 6.54 18.25; H77 6.86 5.61 18.14", "the saddle": "Si37 5.79 5.56 13.84; Si43 1.90 5.56 13.85; Si45 3.85 2.20 13.86; Si46 3.85 4.44 14.61; Si72 3.57 4.28 17.34; Cl73 2.85 5.89 18.34; Cl74 1.80 3.25 17.02; Cl75 4.61 2.85 18.34; Cl76 5.82 5.58 17.29; H77 4.68 4.92 16.20", "the path's end": "Si37 5.77 5.55 13.76; Si43 1.92 5.55 13.76; Si45 3.85 2.22 13.76; Si46 3.85 4.44 14.51; Si72 3.70 4.49 19.63; Cl73 2.85 5.90 20.80; Cl74 2.29 3.67 18.43; Cl75 4.51 3.04 20.79; Cl76 5.15 5.34 18.51; H77 3.85 4.43 16.00"}, "run_times": ["relaxations with the learned potential PET-MAD and D3(BJ) (75 atoms): 45 s on 8 vCPUs (AMD EPYC).", "r²SCAN+rVV10 relaxation, with the learned potential PET-MAD choosing the steps, 10 runs (72 to 77 atoms): 24 to 128 s each on 16 vCPUs (AMD EPYC, Intel Xeon).", "r²SCAN+rVV10 single point, with a search for lower electronic states, 13 runs (72 to 77 atoms): 38 to 199 s each on 16 vCPUs (AMD EPYC, Intel Xeon).", "search for the step's paths with the learned potential PET-MAD and D3(BJ) (77 atoms): 1,862 s on 16 vCPUs (AMD EPYC).", "starts for a second search with the learned potential PET-MAD and D3(BJ) (77 atoms): 108 s on 8 vCPUs (Intel Xeon).", "searches for saddles and their ends with a learned potential, and not DFT (77 atoms): 53 s on one shared H100.", "single points on a second search's paths with the learned potential PET-MAD and D3(BJ) (77 atoms): 66 s on 4 vCPUs (AMD EPYC).", "r²SCAN+rVV10 relaxation of a molecule in the DFT code, with the learned potential PET-MAD choosing the steps, 3 runs (2 to 5 atoms): 11 to 20 s each on 8 vCPUs (AMD EPYC).", "r²SCAN+rVV10 single point of a molecule in the DFT code, with a search for lower electronic states, 3 runs (2 to 5 atoms): 14 to 23 s each on 8 vCPUs (AMD EPYC).", "r²SCAN+rVV10 search for saddles and their ends in the DFT code, with the learned potential PET-MAD choosing the steps (77 atoms): 622 s on 16 vCPUs (Intel Xeon).", "search for the lowest product with the learned potential PET-MAD and D3(BJ) (77 atoms): 110 s on 16 vCPUs (AMD EPYC).", "first guesses at the step's saddles with the learned potential PET-MAD and D3(BJ) (77 atoms): 187 s on 16 vCPUs (AMD EPYC).", "relaxations with a learned potential, and not DFT (72 atoms): 11 s on one shared H100.", "checks of the proposed structures with the learned potential PET-MAD and D3(BJ) (77 atoms): 17 s on 8 vCPUs (Intel Xeon).", "rev-vdW-DF2 single point of a molecule in the DFT code, with a search for lower electronic states, 2 runs (2 to 5 atoms): 8 to 12 s each on 8 vCPUs (AMD EPYC).", "RPBE single point of a molecule in the DFT code, with a search for lower electronic states, 2 runs (2 to 5 atoms): 5 to 7 s each on 8 vCPUs (AMD EPYC).", "HSE06-D3(BJ) single point of a molecule in the DFT code, with a search for lower electronic states, 2 runs (2 to 5 atoms): 11 to 13 s each on 8 vCPUs (AMD EPYC).", "ωB97M-V single point of a molecule in the DFT code, with a search for lower electronic states, 2 runs (2 to 5 atoms): 29 to 57 s each on 8 vCPUs (AMD EPYC).", "rev-vdW-DF2 single point, with a search for lower electronic states (75 atoms): 49 s on 16 vCPUs (AMD EPYC).", "RPBE single point, with a search for lower electronic states (75 atoms): 39 s on 16 vCPUs (AMD EPYC).", "HSE06-D3(BJ) single point, with a search for lower electronic states (75 atoms): 14 s on one H200.", "ωB97M-V single point, with a search for lower electronic states (75 atoms): 39 s on one H200.", "rev-vdW-DF2 single points on 4 structures in the DFT code, with a search for lower electronic states (77 atoms): 151 s on 16 vCPUs (AMD EPYC).", "RPBE single points on 4 structures in the DFT code, with a search for lower electronic states (77 atoms): 215 s on 16 vCPUs (AMD EPYC).", "HSE06-D3(BJ) single points on 4 structures in the DFT code, with a search for lower electronic states (77 atoms): 52 s on one H200.", "ωB97M-V single points on 4 structures in the DFT code, with a search for lower electronic states (77 atoms): 126 s on one H200.", "r²SCAN+rVV10 force constants by finite differences in the DFT code, 5 runs (72 to 77 atoms): 136 to 497 s each on 16 vCPUs (AMD EPYC, Intel Xeon).", "r²SCAN+rVV10 force constants by finite differences in the DFT code, 2 runs (2 to 5 atoms): 21 to 55 s each on 8 vCPUs (AMD EPYC).", "single points of a molecule or a capped cluster in HSE06-D3(BJ), ωB97M-V, r²SCAN+rVV10, in a triple-zeta basis, in the DFT code, 7 runs (2 to 19 atoms): 4 to 24 s each on 8 vCPUs (AMD EPYC, Intel Xeon).", "CCSD(T) of a molecule or a capped cluster in a triple-zeta basis, with MP2 in a quadruple-zeta one, in the DFT code (17 atoms): 59 s on 16 vCPUs (AMD EPYC).", "CCSD(T) of a molecule or a capped cluster in a triple-zeta basis, with MP2 in a quadruple-zeta one, in the DFT code, 3 runs (2 to 14 atoms): 4 to 42 s each on 8 vCPUs (AMD EPYC, Intel Xeon).", "CCSD(T) of a molecule or a capped cluster in a triple-zeta basis, with MP2 in a quadruple-zeta one, in the DFT code, 3 runs (19 atoms): 41 to 55 s each on 32 vCPUs (AMD EPYC)."]}